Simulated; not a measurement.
{"formula": "K3LaCl6", "space_group": "P2_1/c", "property": "refractive index and optical absorption", "method": {"name": "r²SCAN+rVV10 by independent particles, moved to HSE06's gap, without excitons, local fields, phonons or spin–orbit coupling", "program": "dft", "known_error": "In our tests on 54 crystals with direct gaps over 1.2 eV, it missed the refractive index measured below the gap by 3% on average, while Abbe numbers were about a quarter too high, and absorption near the edge was often only half the measured."}, "notes": ["r²SCAN+rVV10 misplaces the f levels of La, so the transitions from or to them are unreliable.", "The onsets rest on HSE06's gap, which is too narrow in such halides, and leave out excitons, which lower a real edge and so take back part of that error. In our tests on five, that gap lay from 1.5 eV under the measured edge of absorption to 0.3 above it.", "Coordinates of k are in the reciprocal axes of the conventional cell.", "The remaining notes are on the crystal's structure and ground state.", "The gap of a halide in r²SCAN+rVV10 is typically 25 to 35% too narrow, by our tests."], "caution": "Some of these results are doubtful; see the notes after them.", "structure": {"cell": {"a": 7.396, "b": 8.038, "c": 12.614, "beta": 122.54}, "sites": [["K", "2a", 0, 0, 0], ["K", "4e", 0.206, 0.0834, 0.7399], ["La", "2d", 0.5, 0, 0.5], ["Cl", "4e", 0.1345, 0.1768, 0.4407], ["Cl", "4e", 0.2494, 0.7114, 0.4171], ["Cl", "4e", 0.4067, 0.0682, 0.2591]], "relaxed_in": "r²SCAN+rVV10", "starting_structure": "a calculated one from the Alexandria database"}, "values": {"refractive_index_at_long_wavelengths": 1.59, "electronic_permittivity": 2.54, "refractive_index_at_589_nm": 1.61, "birefringence_at_long_wavelengths": 0.007, "birefringence_at_589_nm": 0.007, "abbe_number": 50, "onset_of_direct_absorption_at_1_per_μm_eV": 6.93, "onset_above_band_gap_eV": 0.06, "onset_of_direct_absorption_at_10_per_μm_eV": 6.99, "direct_absorption_at_589_nm_per_μm": 0, "efficiency_of_an_ideal_solar_cell_0.5_μm_thick_by_direct_absorption_percent": 0.0}, "ground_state": {"method": "r²SCAN+rVV10", "program": "dft", "energy_above_hull_meV_per_atom": 52, "magnetic_order": "none"}, "notes_on_the_results": {"notes": ["Every transition is moved up by 1.50 eV, which makes the least direct gap 6.88 eV, as in HSE06. That is also its band gap, to within 0.02 eV.", "The transition across r²SCAN+rVV10's least direct gap, at the zone-boundary point k = (0.5, 0, 0), is forbidden or nearly so: its Kane energy 2|p|²/m is under 0.01 eV. The first transition at that point whose mean Kane energy is 1 eV or more lies 0.85 eV higher.", "The polarisations' onsets lie close together: their spread, from where one reaches 1 per μm to where all do, is 0.01 eV.", "Up to 14 eV, the mean ε₂, smoothed by 0.1 eV, has peaks of 0.99 at 7.2 eV, 4.2 at 8.0 eV and 3.7 at 10.3 eV.", "Spin–orbit coupling, which is left out, narrows the band gap by 0.07 eV, and may move the onsets by as much.", "The remaining notes are on the crystal's structure and ground state.", "Learned potentials relaxed some other structures of this formula and put them higher, and DFT didn't calculate them, so one may still be lower."]}, "run_times": {"this_property": ["HSE06 single point with band energies (20 atoms, 12 k-points, bands at 7 k-points): 43 s on 16 vCPUs (Intel Xeon).", "r²SCAN+rVV10 single point with independent-particle optics (20 atoms, 36 k-points, 214 bands, k·p interpolation between the k-points): 45 s on 16 vCPUs (Intel Xeon).", "r²SCAN+rVV10 single point with independent-particle optics (20 atoms, 36 k-points, 1 k-point for the optics, 84 empty bands): 27 s on 16 vCPUs (Intel Xeon).", "Together these used 31 vCPU-minutes."]}}